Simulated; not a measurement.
{"formula": "Y3Cu2Si3", "space_group": "Cmcm", "property": "optical response and colour of a metal", "method": {"name": "r²SCAN", "program": "dft", "known_error": "In our tests on 21 metals, its reflectance near 633 nm missed the measured one by 4 percentage points in the median, but by 19 to 28 in copper, TiN and AuAl₂, and in an earlier test by 38 in VN."}, "notes": ["The spectrum is that of independent particles, without local fields or spin–orbit coupling. The free electrons' damping isn't calculated, but taken as 0.1 eV. The transitions between bands are smeared by 0.1 eV, and their lifetimes, which would smooth peaks and dips, are left out.", "A reflectance is a flat surface's at normal incidence, and the colour is that of its mirror reflection in daylight. They and ε are means over polarisations. The film is free-standing and has that mean ε, and the sunlight is AM1.5G. The sphere is far smaller than the wavelength, and a value for a range is a mean over photon energy.", "r²SCAN puts the filled d bands of Cu too high, so any transitions from them begin too low, in a true metal by some tenths of an eV.", "The lowest plasmon is taken as the first energy at which ε₁ rises through zero with an ε₂ under 2, or under 5 if that zero is sharp. The strongest peak of energy loss can lie far higher. Over 8 eV ε₁ often grazes zero, so the plasmon can be many eV wide, and another zero could have counted. Its energy hasn't been tested against measurement."], "structure": {"cell": {"a": 4.06, "b": 10.551, "c": 14.651}, "sites": [["Y", "4c", 0, 0.0725, 0.25], ["Y", "8f", 0, 0.3596, 0.0958], ["Cu", "8f", 0, 0.3502, 0.617], ["Si", "4c", 0, 0.7873, 0.25], ["Si", "8f", 0, 0.0807, 0.0553]], "relaxed_in": "r²SCAN", "starting_structure": "a calculated one from the Alexandria database"}, "values": {"unscreened_plasma_energy_of_free_electrons_eV": 2.42, "least_unscreened_plasma_energy_over_polarisations_eV": 1.86, "polarisation_of_plasmon_and_onset": "along a", "lowest_plasmon_eV": 15.02, "interband_onset_eV": null, "reflectance_percent": {"450 nm": 40, "550 nm": 46, "633 nm": 48, "650 nm": 48}, "permittivity_at_633_nm": {"ε1": 1.9, "ε2": 16}, "interband_ε2": {"0.5 eV": 39, "0.75 eV": 33, "1 eV": 25, "1.25 eV": 21, "1.5 eV": 19, "2 eV": 16, "3 eV": 9.1, "5 eV": 9.4}, "colour_CIELAB": {"L*": 73, "a*": 1, "b*": 6, "C*": 6}, "sunlight_absorbed_by_an_opaque_piece_percent": 50, "daylight_through_a_10_nm_film_percent": 32, "width_of_hyperbolic_range_eV": 0.0, "absorption_of_a_small_sphere_in_water_um2_per_um3": {"400 to 700 nm": 19, "700 to 1350 nm": 6.7}, "mean_interband_ε2_from_800_to_2500_nm": 26}, "ground_state": {"method": "r²SCAN", "program": "dft", "energy_above_hull_meV_per_atom": 54, "magnetic_order": "none"}, "notes_on_the_results": {"notes": ["The free electrons' plasma energy is 2.42 eV (2.8 along a, 1.9 along b and 2.5 along c). The plasmon is given for light polarised along a, where the crystal conducts best. That polarisation's ε₁ first rises through zero at 1.73 eV, but with an ε₂ of 12 that is too damped to count as a plasmon. The lowest zero that is sharp, or has little loss, is the plasmon at 15.02 eV.", "Up to 8 eV, the mean ε₂ of the transitions between bands has a local peak of 11 at 4.2 eV. For light polarised along a, the ε₂ of the transitions between bands is already over 1 at 0.3 eV, the lowest energy that is looked at, so no onset is given. A clear window, in which it stays under 1 just above the plasmon, is looked for only where the plasmon lies under 5 eV.", "At 633 nm, by axis, ε is 2.1 + 11i along a, −2.0 + 16i along b and 5.5 + 21i along c. Depending on the polarisation, it reflects 40% along a, 53% along b and 51% along c, a contrast of 12 points by the unrounded values.", "The absorption of a small sphere of it in water has no strong, clear peak between 0.5 and 5 eV, but rises to 53 μm² per μm³ by 5 eV. The sphere's plasmon needs ε₁ near −3.5 and a small ε₂.", "From 0.3 eV, the lowest energy that is looked at, to 2.95 eV, ε₁ is negative for one polarisation and positive for another, and that is the widest of several such stretches. But to count as hyperbolic it has to be larger in size than ε₂ in both, and no such range is 0.05 eV wide. Within that stretch it comes nearest at 0.60 eV, where ε is −27 + 38i along a, 26 + 40i along b and −11 + 26i along c."]}, "run_times": {"this_property": ["r²SCAN single point with independent-particle optics (16 atoms, 192 k-points, 205 bands, k·p interpolation between the k-points): 4.0 min on 4 vCPUs (AMD EPYC)."]}}